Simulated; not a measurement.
{"formula": "YRh4Ga2Al", "space_group": "R-3m", "property": "surface energy and work function", "of": {"face": "(0 0 0 1)", "termination": "half a plane of Y, with Rh at 1.24 Å beneath it as cut"}, "method": {"name": "r²SCAN on a slab", "program": "dft", "known_error": "In our r²SCAN tests, work functions were 0.2 eV too low on average and up to 0.7 (37 faces of 16 crystals), and five elements' mean surface energies within 21% of measurement; compounds' are untested."}, "notes": ["The surface stress is rough: in our test on one face of a metal, it went from 0.8 to 1.9 N/m with the mesh and the thickness.", "The cut leaves half of one plane on each side, and a face that ends in a whole plane can have very different values.", "The cut breaks 24.6 Y–Rh (2.79 to 2.89 Å), 18.5 Y–Ga (3.16 Å) and 12.3 Rh–Ga (3.17 Å) bonds per nm², for the two new faces together.", "The slab is bare and stoichiometric. A learned potential (PET-OMat) chose its cut and starting positions, from which r²SCAN relaxed it. A reconstruction may have been missed, and no other thickness was tried."], "values": {"surface_energy_J_per_m2": 1.54, "work_function_eV": 2.55, "tensile_surface_stress_averaged_over_directions_N_per_m": 2.9, "outer_atoms_move_out_from_slab_middle_A": {"Y": -0.16}}, "structure": {"cell": {"a": 4.332, "c": 22.2}, "sites": [["Y", "3a", 0, 0, 0], ["Rh", "6c", 0, 0, 0.1302], ["Rh", "6c", 0, 0, 0.3891], ["Ga", "6c", 0, 0, 0.2464], ["Al", "3b", 0, 0, 0.5]], "relaxed_in": "r²SCAN", "starting_structure": "a calculated one from the Alexandria database", "slab": {"atoms": 32, "thickness_A": 14.8, "surface_cell": {"a": 4.33, "b": 7.5, "gamma": 90.0}}}, "ground_state": {"method": "r²SCAN", "program": "dft", "energy_above_hull_meV_per_atom": 41, "magnetic_order": "none"}, "notes_on_the_results": {"notes": ["Another cut of this face gives 1.59 J/m², as the mean of its two sides."]}, "run_times": {"this_property": ["The learned potential PET-OMat, first guess at the structure, which DFT may not use (8 atoms): 13 s on 4 vCPUs (AMD EPYC).", "The learned potential PET-OMat, screening and relaxations of candidate slabs, 3 runs (at most 112 atoms): from 42 s (1 face) to 3.6 min (14 faces) on 16 vCPUs (AMD EPYC), summing to 5.3 min.", "r²SCAN relaxation in a fixed cell, 6 runs (cell with vacuum): from 14 s (16 atoms, 81 k-points, 5 steps) to 3.1 min (48 atoms, 25 k-points, 6 steps) on 16 vCPUs, summing to 7.4 min.", "r²SCAN single point, 8 runs: from 32 s (40 atoms, 65 k-points, cell with vacuum) to 3.8 min (48 atoms, 49 k-points, cell with vacuum) on 16 vCPUs, summing to 10 min.", "r²SCAN single point, 3 runs: from 41 s (16 atoms, 169 k-points, cell with vacuum) to 77 s (8 atoms, 1,638 k-points) on 4 vCPUs (Intel Xeon), summing to 2.7 min.", "Together these used 6.3 vCPU-hours.", "These runs were for 6 cuts of its faces together."]}}